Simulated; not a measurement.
{"formula": "Sr2PdZn4Si3", "space_group": "P-4m2", "property": "plasma frequency and Fermi velocity", "method": {"name": "r²SCAN", "program": "The DFT code and BoltzTraP2 26.3.1", "known_error": "In our tests on 28 metals, its plasma frequencies missed the measured ones by 13% in the median and were mostly too high, most of all in the magnets Fe and FeSn, at 1.7 and 2.6 times the measured."}, "notes": ["BoltzTraP2 interpolated the bands from 702 irreducible k-points. The sums over the Fermi surface are at 300 K, without spin–orbit coupling. The plasma frequency is Drude's, unscreened. All electrons are taken to have one mean free path λ, which isn't calculated. Correlations that make electrons heavier are left out."], "values": {"plasma_frequency_eV": 3.79, "rms_fermi_velocity_1e5_m_per_s": 5.44, "resistivity_times_mean_free_path_1e-16_ohm_m2": 21.6, "lowest_plasma_frequency_eV": 2.67, "highest_plasma_frequency_eV": 4.24, "resistivity_times_mean_free_path_along_best_axis_1e-16_ohm_m2": 18.0, "resistivity_times_mean_free_path_along_worst_axis_1e-16_ohm_m2": 36.2}, "structure": {"cell": {"a": 4.264, "c": 10.477}, "sites": [["Sr", "2g", 0, 0.5, 0.2496], ["Pd", "1a", 0, 0, 0], ["Zn", "1c", 0.5, 0.5, 0.5], ["Zn", "1d", 0, 0, 0.5], ["Zn", "2g", 0, 0.5, 0.8696], ["Si", "1b", 0.5, 0.5, 0], ["Si", "2g", 0, 0.5, 0.6336]], "relaxed_in": "r²SCAN", "starting_structure": "a calculated one from the Alexandria database"}, "ground_state": {"method": "r²SCAN", "program": "dft", "energy_above_hull_meV_per_atom": 70, "magnetic_order": "none"}, "notes_on_the_results": {"notes": ["The plasma frequency is 4.24 eV in the ab plane and 2.67 along c, with a root mean square of 3.79. On their own k-mesh, these sums have 0.35 states per eV and atom at the Fermi level.", "The resistivity times λ is 18.0 × 10⁻¹⁶ Ω m² in the ab plane and 36.2 along c, with a harmonic mean of 21.6."]}, "run_times": {"this_property": ["r²SCAN single point with band energies (10 atoms, 256 k-points, bands at 50 k-points): 26 s on 4 vCPUs (AMD EPYC).", "r²SCAN single point with band energies, 6 runs (10 atoms, 256 k-points): from 14 s (bands at 276 k-points) to 34 s (bands at 702 k-points) on 16 vCPUs (AMD EPYC), summing to 2.1 min.", "BoltzTraP2, band interpolation and Boltzmann transport, 4 runs (10 atoms, 5 bands): from 6 s (50 irreducible k-points) to 10 s (702 irreducible k-points) on 4 vCPUs (AMD EPYC), summing to 32 s.", "Together these used 38 vCPU-minutes."]}}